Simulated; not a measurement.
{"formula": "Mg2SiTe4", "space_group": "I-42m", "property": "relaxed structure and formation energy", "method": {"name": "r²SCAN+rVV10", "program": "dft"}, "notes": ["A learned potential took the relaxation's first steps, and DFT finished it. No distortion of lower symmetry was looked for, except any that an order of spins or orbitals brings, so the crystal may be unstable against one.", "The values with spin–orbit coupling rest on a further run, with no atom moved. All the others leave it out.", "The hull is built from a list of measured and predicted phases of these elements, in the same method. Most of those were relaxed by a learned potential and then loosely by DFT, which in a few left the potential's cell as it was.", "The formation energy is relative to hcp Mg, diamond Si and trigonal Te.", "The gap in r²SCAN+rVV10 is typically 20 to 30% too narrow, by our tests."], "values": {"formation_energy_eV_per_atom": -0.587, "energy_above_hull_meV_per_atom": 42, "cohesive_energy_eV_per_atom": 3.22, "band_gap_eV": 1.82, "gap_is_direct": false, "least_direct_gap_eV": 2.22, "density_g_per_cm3": 4.11, "volume_Å3_per_atom": 33.91, "magnetic_order": "none", "formation_energy_with_spin_orbit_eV_per_atom": -0.579, "band_gap_with_spin_orbit_eV": 1.74, "least_direct_gap_with_spin_orbit_eV": 2.18, "dimensions_of_bonding": 3, "is_polar": false, "nearest_neighbours_Å": {"Si–Te": 2.52, "Mg–Te": 2.79}, "neighbours": {"Mg": "4 Te at 2.79 Å [MgTe₄ tetrahedron]", "Si": "4 Te at 2.52 Å [SiTe₄ tetrahedron, angles 103 to 123°]", "Te": "1 Si at 2.52 Å and 2 Mg at 2.79 Å"}, "lowest_mixture_of_other_formulas": [{"formula": "MgTe", "space_group": "P6_3mc", "share_of_atoms": 0.429, "formation_energy_eV_per_atom": -1.029, "structure_is_from": "the Materials Project"}, {"formula": "Si2Te3", "space_group": "P1", "share_of_atoms": 0.357, "formation_energy_eV_per_atom": -0.097, "structure_is_from": "our own calculations"}, {"formula": "MgTe2", "space_group": "Pa-3", "share_of_atoms": 0.214, "formation_energy_eV_per_atom": -0.716, "structure_is_from": "the Materials Project"}], "energy_above_that_mixture_meV_per_atom": 42}, "structure": {"cell": {"a": 6.586, "c": 10.943}, "sites": [["Mg", "4d", 0, 0.5, 0.25], ["Si", "2a", 0, 0, 0], ["Te", "8i", 0.2377, 0.2377, 0.1096]], "relaxed_in": "r²SCAN+rVV10", "before_relaxation": {"source": "a calculated one from the Alexandria database", "space_group": "I-42m", "cell": {"a": 6.661, "c": 11.17}, "sites": [["Mg", "4d", 0, 0.5, 0.25], ["Si", "2a", 0, 0, 0], ["Te", "8i", 0.2361, 0.2361, 0.1101]]}}, "notes_on_the_results": {"notes": ["Through its 4 Te, Mg shares corners with 4 Mg (Mg–Te–Mg 113°) and 4 Si. Through its 4 Te, Si shares corners with 8 Mg.", "Another structure of this formula, one built by analogy with a form of Mg₂SiSe₄, in space group Pnma, lies 32 meV per atom below the crystal. That structure has a formation energy of −0.619 eV per atom and 29.8 Å³ per atom, and is listed with 28 atoms in its primitive cell. On its own mesh of k-points, that structure's gap is 1.2 eV in r²SCAN+rVV10.", "No moments survive from a start with parallel spins.", "The band gap is indirect, from a point near k = (0.52, 0, 0) to the zone-boundary point k = (0, 0, 1). The least direct gap lies at the zone-boundary point k = (0.5, 0.5, 0). Here k is in the reciprocal axes of the conventional cell."], "on_the_method": {"known_error": "On compounds with a large volume per atom in our tests, it missed measured formation enthalpies by 0.06 eV per atom and volumes by 1.7% on average. Its competing phases and elements may have used any of our builds. Put on one zero, their energies agreed within 0.13 meV per atom in nine of ten, but about one magnetic run in fifty ended in another state."}}, "run_times": {"relaxation_and_ground_state": ["The learned potential PET-MAD, first guess at the structure, which DFT may not use (7 atoms): 12 s on 4 vCPUs (AMD EPYC).", "r²SCAN+rVV10 single point, 3 runs (7 atoms): from 8 s (3×3×3 k-mesh) to 24 s (200 k-points) on 4 vCPUs (Intel Xeon), summing to 50 s.", "r²SCAN+rVV10 relaxation (7 atoms, 36 k-points, 5 steps): 19 s on 4 vCPUs (Intel Xeon).", "r²SCAN+rVV10 single point with band energies, 2 runs (7 atoms, 75 k-points): 18 s (bands at 30 k-points) and 25 s (bands at 50 k-points) on 4 vCPUs (Intel Xeon).", "r²SCAN+rVV10+SOC single point with band energies (7 atoms, 3×3×3 k-mesh, bands at 8 k-points): 20 s on 4 vCPUs (Intel Xeon).", "Together these used 9.6 vCPU-minutes."]}}